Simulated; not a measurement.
{"formula": "NiPdAu", "space_group": "Cmcm", "property": "magnetic ground state among collinear orders", "method": {"name": "r²SCAN", "program": "dft", "known_error": "On metals of V to Ni other than oxides and halides in our tests, it told rightly whether a magnet has a net moment or is an antiferromagnet in 82 of 96, made strong magnets' net moments 14% too large on average, and gave moments to 13 of 22 that have no magnetic order. Its competing phases and elements may have used any of our builds. Put on one zero, their energies agreed within 0.13 meV per atom in nine of ten, but about one magnetic run in fifty ended in another state."}, "notes": ["The moments are spins alone, and a site's is that within a sphere whose radius is about 0.4 of its atom's shortest bond.", "The values with spin–orbit coupling rest on a further run, with no atom moved and the spins started along c. All the others leave it out.", "Moments that are too large can reverse the polarisation's sign, as they do in iron.", "In our tests r²SCAN made most magnetic metals' net moments too large, a few by over half. A weak moment can be several times too large, and even a large one may not be real."], "caution": "Some of these results are doubtful; see the notes after them.", "values": {"magnetic_order": "ferromagnetic", "kind_of_order_is_decided_in_this_method": false, "net_moment_μB_per_formula_unit": 0.99, "magnetisation_T": 0.26, "site_moments_μB": {"Ni": 0.89, "Pd": 0.17}, "spin_polarisation_at_fermi_level_percent": -41, "with_spin_orbit": {"sizes_of_spin_moments_μB": {"Ni": 0.89, "Pd": 0.16}, "net_spin_moment_μB_per_formula_unit": 0.98}, "without_it_on_the_same_k_points": {"sizes_of_spin_moments_μB": {"Ni": 0.89, "Pd": 0.16}, "net_spin_moment_μB_per_formula_unit": 0.99}, "list_of_orders": [{"order": "spins opposed in none of the Ni–Ni pairs at 2.39 Å, none at 2.77 Å and all at 10.18 Å", "energy_meV_per_magnetic_atom": -1.9}, {"order": "parallel spins", "energy_meV_per_magnetic_atom": 0}, {"order": "spins opposed in 1/4 of the Ni–Ni pairs at 2.39 Å, 1/4 at 2.77 Å and 1/4 at 10.18 Å", "energy_meV_per_magnetic_atom": 51}, {"order": "spins opposed in 1/4 of the Ni–Ni pairs at 2.39 Å, 1/4 at 2.77 Å and none at 10.18 Å", "energy_meV_per_magnetic_atom": 52}, {"order": "spins opposed in all of the Ni–Ni pairs at 2.39 Å, none at 2.77 Å and all at 10.18 Å (0.4 μB on Ni)", "energy_meV_per_magnetic_atom": 166}]}, "structure": {"cell": {"a": 2.761, "b": 22.924, "c": 2.773}, "sites": [["Ni", "4c", 0, 0.2199, 0.25], ["Pd", "4c", 0, 0.3542, 0.25], ["Au", "4c", 0, 0.054, 0.25]], "relaxed_in": "r²SCAN", "starting_structure": "a calculated one from the Alexandria database"}, "ground_state": {"method": "r²SCAN", "program": "dft", "energy_above_hull_meV_per_atom": 77}, "notes_on_the_results": {"notes": ["By their coarse meshes of k-points, the list's energies can be several meV off.", "The polarisation is averaged over about 0.1 eV, and is negative since it favours the minority spin.", "The magnetic order is undecided, since the lowest states are too close to rank with confidence. One of them has opposed spins and no net moment, and the values are for another.", "This is the lowest state found from 12 collinear starts. The list's distances and energies, per Ni, are from rougher runs with fewer k-points, on the structure relaxed from parallel spins. With the two compared states relaxed and with the full k-points, the best other state lies 0.8 meV per Ni higher. The list leaves out further states, from +71 up."]}}